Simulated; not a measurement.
{"formula": "La2Cu4ZnSn", "space_group": "P-3m1", "property": "relaxed structure and formation energy", "method": {"name": "r²SCAN", "program": "dft", "known_error": "On alloys and other crystals with few anions or none in our tests, it missed measured formation enthalpies by 0.05 eV per atom and volumes by 1.5% on average. Its competing phases and elements may have used any of our builds. Put on one zero, their energies agreed within 0.13 meV per atom in nine of ten, but about one magnetic run in fifty ended in another state."}, "notes": ["A learned potential took the relaxation's first steps, and DFT finished it. No distortion of lower symmetry was looked for, except any that an order of spins or orbitals brings, so the crystal may be unstable against one.", "The values with spin–orbit coupling rest on a further run, with no atom moved. All the others leave it out.", "The hull is built from a list of measured and predicted phases of these elements, in the same method. Most of those were relaxed by a learned potential and then loosely by DFT, which in a few left the potential's cell as it was.", "In our tests the cohesive energies of 22 transition metals missed by 0.4 eV per atom on average, and a compound carries its elements' errors in proportion.", "The states at the Fermi level are averaged over about 0.1 eV.", "A label such as Cu1 counts that element's sites, in the structure's order.", "Our list of phases has no other structure of this formula, so none was compared.", "r²SCAN puts grey tin, the reference for Sn, about 0.1 eV per atom too far below white tin, the metal (against the real difference in Mehl et al., arXiv:2010.07168). So a metal's formation energy can be about 0.1 eV too high for each Sn atom, as our fit to measured intermetallics also finds, with a wide scatter. That changes its energy above the hull only where elemental Sn is a competing phase."], "values": {"formation_energy_eV_per_atom": -0.301, "energy_above_hull_meV_per_atom": 95, "cohesive_energy_eV_per_atom": 3.82, "band_gap_eV": 0.0, "states_at_fermi_level_per_eV_per_atom": 0.66, "unenhanced_sommerfeld_coefficient_mJ_per_K2_per_mol_of_atoms": 1.57, "density_g_per_cm3": 7.39, "volume_Å3_per_atom": 20.12, "magnetic_order": "none", "formation_energy_with_spin_orbit_eV_per_atom": -0.302, "band_gap_with_spin_orbit_eV": 0.0, "states_at_fermi_level_with_spin_orbit_per_eV_per_atom": 0.66, "dimensions_of_bonding": 3, "is_polar": false, "nearest_neighbours_Å": {"Cu–Zn": 2.59, "Cu–Sn": 2.64, "La–Cu": 2.85}, "neighbours": {"La": "8 Cu (1 at 2.85, 3 at 3.07 and 4 at 3.16 Å), 3 Zn at 3.47 Å and 3 Sn at 3.52 Å", "Cu1": "3 Sn at 2.64 Å, 3 Cu at 2.92 Å and 4 La (3 at 3.07 and 1 at 3.16 Å)", "Cu2": "3 Zn at 2.59 Å, 3 Cu at 2.72 Å and 4 La (1 at 2.85 and 3 at 3.16 Å)", "Zn": "6 Cu at 2.59 Å and 6 La at 3.47 Å [distorted icosahedron]", "Sn": "6 Cu at 2.64 Å and 6 La at 3.52 Å [distorted icosahedron]"}, "lowest_mixture_of_other_formulas": [{"formula": "LaCu5Zn", "space_group": "Pnma", "share_of_atoms": 0.599, "formation_energy_eV_per_atom": -0.18, "structure_is_from": "Alexandria"}, {"formula": "La4Sn3", "space_group": "I-43d", "share_of_atoms": 0.184, "formation_energy_eV_per_atom": -0.931, "structure_is_by_analogy": true}, {"formula": "LaCuSn", "space_group": "P6_3/mmc", "share_of_atoms": 0.138, "formation_energy_eV_per_atom": -0.668, "structure_is_from": "the Materials Project"}, {"formula": "LaCu2Zn3", "space_group": "P6/mmm", "share_of_atoms": 0.079, "formation_energy_eV_per_atom": -0.313, "structure_is_by_analogy": true}], "energy_above_that_mixture_meV_per_atom": 95}, "structure": {"cell": {"a": 4.398, "c": 9.607}, "sites": [["La", "2d", "1/3", "2/3", 0.2459], ["Cu", "2d", "1/3", "2/3", 0.5753], ["Cu", "2d", "1/3", "2/3", 0.9494], ["Zn", "1a", 0, 0, 0], ["Sn", "1b", 0, 0, 0.5]], "relaxed_in": "r²SCAN", "before_relaxation": {"source": "a calculated one from the Open Quantum Materials Database", "space_group": "P-3m1", "cell": {"a": 4.535, "c": 8.984}, "sites": [["La", "2d", "1/3", "2/3", 0.2475], ["Cu", "2d", "1/3", "2/3", 0.5952], ["Cu", "2d", "1/3", "2/3", 0.927], ["Zn", "1a", 0, 0, 0], ["Sn", "1b", 0, 0, 0.5]]}}, "notes_on_the_results": {"notes": ["The formation energy is relative to double hcp La, fcc Cu, hcp Zn and grey Sn.", "No lower state came from starting with parallel or opposed spins."]}, "run_times": {"relaxation_and_ground_state": ["The learned potential PET-MAD, first guess at the structure, which DFT may not use (8 atoms): 17 s on 4 vCPUs (AMD EPYC).", "r²SCAN single point, 8 runs (8 atoms): from 10 s (243 k-points, light settings) to 29 s (243 k-points, spin-polarised, light settings) on 4 vCPUs (AMD EPYC), summing to 2.4 min.", "r²SCAN single point, 4 runs (16 atoms, 128 k-points, spin-polarised, light settings): 14 to 19 s each on 16 vCPUs (AMD EPYC), summing to 67 s.", "r²SCAN relaxation (8 atoms, 243 k-points, 6 steps): 24 s on 4 vCPUs (AMD EPYC).", "r²SCAN relaxation (8 atoms, 605 k-points, 5 steps): 15 s on 16 vCPUs (AMD EPYC).", "r²SCAN single point with band energies (8 atoms, 300 k-points, bands at 191 k-points): 9 s on 16 vCPUs (AMD EPYC).", "r²SCAN single point with density of states (8 atoms, 144 k-points, 1,152-point k-mesh for the density of states): 17 s on 4 vCPUs (AMD EPYC).", "r²SCAN+SOC single point with density of states (8 atoms, 144 k-points, 1,152-point k-mesh for the density of states): 16 s on 16 vCPUs (AMD EPYC).", "Together these used 42 vCPU-minutes."]}}